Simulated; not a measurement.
{"material": "amorphous Ge₂₂As₁₁Si₇Se₆₀", "family": "infrared chalcogenide glasses", "design": {"base": "Se", "second": "Ge", "second_percent": 22, "third": "As", "third_percent": 11, "fourth": "Si", "fourth_percent": 7}, "nominal_atomic_percent": {"As": 11.0, "Ge": 22.0, "Se": 60.0, "Si": 7.0}, "method": "One cell of this glass, which learned potentials quenched from the melt and DFT then relaxed. One cell's values scatter about the glass's. The melts were cooled under a load, which was chosen to bring six trial glasses near their measured densities. So fast a quench leaves more disorder than a real glass has, and the composition may really crystallise or unmix. VASP then calculated the cells in r²SCAN+rVV10 at one k-point, without spin. A cell counts as relaxed if no force is over 0.15 eV/Å. A learned potential proposes how the ions follow a strain or a field, and directions in which it slides are pinned. That can leave one cell's modulus a fifth too high. The moduli are Voigt's averages, an upper bound. Neighbours are counted within 0.4 Å of the sum of their covalent radii but not across four-membered rings, and their means are over the atoms. The mean bond length averages each kind of bond's median. The formation energy is from the elements' crystals and molecules, whose runs had their own cutoff and k-meshes, with no correction. The electrons' responses are plain r²SCAN's. The spectrum is of independent electrons on a finer mesh, with the empty bands raised by HSE06's shift. Tauc's line is fitted where α is 100,000 to 400,000 per cm. The index is at 1550 nm, from that spectrum alone. The index leaves out the defects' absorption, below the Tauc gap or under 0.25 eV in r²SCAN. A nearly gapless cell's index can be a fifth from the others'.", "check_against_measurements": {"summary": "Against measurements on chalcogenide films and glasses, this method's mean error, and its root-mean-square error in a change, were: density 3% low and 4% (32 cases, and 1 with no value); Young's modulus 14% low and 20% (32 cases); index 7% high and 11% (18 cases); dielectric constant κ 4% high and 24% (8 cases, and 2 with no value); Tauc gap 22% low and 29% (27 cases). Over amorphous materials of all sorts, they were 1% high and 2% for 50 bond lengths, and 1% high and 13% for 53 coordination numbers. Between like materials the Tauc gap did no better than predicting no change. There were too few cases to judge dielectric constant κ. No formation energy or thermal conductivity was compared.", "properties": {"density": {"bar": "met", "least_change_taken_as_resolved": "10%"}, "Young's modulus": {"bar": "missed, with an error in a change of 20%, against a bar of 13% and 44% for predicting no change", "least_change_taken_as_resolved": "22%"}, "refractive index": {"bar": "missed, with an error in a change of 11%, against a bar of 3.5% and 22% for predicting no change", "least_change_taken_as_resolved": "13%"}, "mean bond length": {"bar": "missed, with an error in a change of 2.7% among films, against a bar of 2% and 22% for predicting no change", "least_change_taken_as_resolved": "4%"}, "mean coordination number": {"bar": "missed, with an error in a change of 13% (15% among films), against a bar of 10% and 69% for predicting no change", "least_change_taken_as_resolved": "17%"}}, "failed": {"Tauc gap, between like materials": "an error in a change of 29%, against a bar of 9% and 24% for predicting no change"}}, "atoms_in_the_cell": {"As": 12, "Ge": 22, "Se": 61, "Si": 7}, "density_g_per_cm3": 4.154, "youngs_modulus_gpa": 19.447, "mean_coordination": 2.647, "mean_bond_length_angstrom": 2.379, "formation_energy_ev_per_atom": -0.203, "static_dielectric_constant": 9.038, "refractive_index": 2.565, "tauc_gap_ev": 1.565, "bulk_modulus_gpa": 15.103, "shear_modulus_gpa": 7.565, "electronic_dielectric_constant": 6.399, "hse06_gap_between_levels_at_gamma_ev": 1.403, "failures": [], "structure_from_the_learned_potential": {"cubic_cell_side_angstrom": 14.396, "positions_angstrom": {"As": [[13.193, 12.989, 3.822], [11.931, 9.194, 5.646], [9.449, 11.767, 14.323], [12.068, 9.54, 3.201], [8.198, 13.219, 12.656], [12.054, 7.961, 14.36], [10.443, 4.016, 2.72], [10.836, 5.59, 0.476], [11.17, 11.826, 3.005], [9.256, 2.357, 1.271], [3.218, 7.486, 0.582], [8.643, 10.66, 8.281]], "Ge": [[7.015, 6.096, 8.89], [1.733, 2.464, 13.299], [11.547, 12.563, 9.577], [4.528, 7.819, 6.955], [1.615, 8.872, 12.098], [12.522, 2.628, 13.321], [4.536, 3.699, 14.307], [12.908, 0.689, 1.388], [9.45, 7.245, 4.256], [7.657, 4.16, 0.597], [0.841, 6.071, 9.184], [13.25, 9.67, 9.834], [1.474, 9.302, 7.943], [0.605, 2.652, 5.564], [9.711, 10.217, 6.04], [2.851, 5.372, 5.102], [10.555, 9.53, 11.662], [5.389, 12.532, 10.477], [7.241, 4.078, 10.926], [14.12, 0.575, 10.803], [1.08, 8.681, 1.082], [3.278, 2.434, 3.068]], "Se": [[12.044, 7.672, 11.956], [5.65, 4.946, 1.571], [12.994, 11.503, 8.104], [14.266, 13.155, 1.633], [1.381, 1.207, 3.827], [10.04, 9.006, 9.388], [10.793, 4.173, 12.889], [0.539, 13.843, 12.722], [8.707, 2.458, 9.92], [10.192, 8.316, 2.283], [10.153, 2.203, 6.444], [8.521, 5.113, 3.614], [6.369, 8.299, 8.384], [3.452, 13.937, 6.2], [7.944, 8.83, 5.119], [3.656, 12.31, 12.059], [6.444, 14.154, 14.045], [13.28, 4.218, 5.083], [13.74, 1.371, 7.102], [8.317, 0.774, 2.892], [5.092, 5.968, 5.6], [3.024, 7.493, 8.82], [8.296, 6.197, 10.891], [13.798, 7.858, 8.146], [4.868, 11.408, 8.452], [6.666, 2.991, 13.014], [5.238, 2.354, 4.395], [6.95, 13.971, 6.149], [11.27, 6.923, 5.711], [8.24, 5.106, 7.122], [5.609, 0.285, 9.493], [1.269, 10.157, 3.019], [5.333, 4.559, 9.611], [11.759, 4.396, 8.617], [1.295, 10.402, 10.277], [9.387, 12.902, 8.72], [2.914, 4.757, 13.091], [9.962, 12.338, 5.017], [0.326, 10.089, 13.737], [5.044, 13.205, 2.928], [14.062, 2.918, 11.452], [0.817, 6.696, 11.604], [8.965, 9.554, 13.443], [4.498, 8.42, 2.414], [4.11, 9.791, 5.631], [13.904, 6.849, 1.042], [2.354, 3.747, 6.734], [11.669, 0.437, 13.744], [1.433, 14.251, 9.349], [7.127, 11.372, 11.548], [12.054, 0.73, 3.589], [7.845, 11.467, 1.704], [8.614, 6.275, 0.041], [11.905, 0.478, 10.052], [3.807, 1.603, 0.885], [3.438, 1.684, 11.694], [13.612, 2.958, 1.013], [1.452, 7.282, 4.919], [3.821, 8.811, 13.044], [11.618, 11.661, 11.817], [2.484, 4.658, 2.878]], "Si": [[9.632, 3.634, 8.167], [2.876, 8.822, 3.949], [5.218, 13.491, 7.579], [12.241, 3.077, 6.8], [5.182, 0.107, 4.809], [7.026, 13.593, 1.768], [2.437, 14.09, 11.43]]}}, "structure_relaxed_by_dft": {"cubic_cell_side_angstrom": 14.427, "positions_angstrom": {"As": [[13.068, 13.076, 3.671], [11.868, 9.237, 5.903], [9.239, 11.746, 0.038], [12.086, 9.652, 3.451], [8.01, 13.163, 12.687], [12.019, 7.97, 0.024], [9.612, 4.25, 3.851], [11.08, 5.659, 0.439], [10.977, 11.874, 3.177], [9.483, 2.884, 2.003], [3.186, 7.562, 0.471], [8.664, 10.818, 8.469]], "Ge": [[7.102, 5.877, 8.878], [1.94, 2.565, 13.225], [11.673, 12.683, 9.645], [4.612, 7.726, 6.923], [1.759, 9.076, 12.126], [12.727, 2.864, 13.255], [4.791, 3.588, 14.347], [12.828, 0.817, 1.228], [9.189, 7.704, 4.423], [7.938, 4.281, 0.756], [1.015, 6.168, 9.34], [13.351, 9.758, 9.849], [1.526, 9.35, 7.905], [0.439, 2.583, 5.404], [9.806, 10.548, 6.253], [2.759, 5.32, 5.009], [10.704, 9.702, 11.749], [5.38, 12.396, 10.398], [7.389, 3.992, 11.104], [14.261, 0.705, 10.752], [1.114, 8.875, 1.033], [3.282, 2.342, 3.01]], "Se": [[12.226, 7.898, 12.013], [5.816, 4.841, 1.645], [13.086, 11.62, 8.128], [14.042, 13.226, 1.418], [1.305, 1.167, 3.678], [10.085, 9.139, 9.513], [11.372, 4.676, 12.672], [0.631, 14.023, 12.697], [8.775, 2.267, 10.174], [10.352, 8.344, 2.453], [10.13, 1.77, 6.69], [7.817, 5.887, 3.81], [6.664, 8.064, 8.096], [3.335, 13.79, 6.147], [7.961, 9.625, 5.01], [3.655, 12.327, 12.008], [6.173, 13.964, 13.971], [13.01, 4.046, 5.019], [13.769, 1.226, 7.0], [8.266, 0.208, 2.631], [4.986, 5.777, 5.664], [3.18, 7.654, 8.855], [8.48, 6.088, 10.83], [13.932, 7.838, 8.232], [4.762, 11.22, 8.419], [7.017, 2.88, 13.267], [5.227, 2.094, 4.343], [6.828, 13.58, 5.916], [10.827, 7.108, 6.029], [8.162, 4.632, 7.147], [5.66, 0.066, 9.309], [1.378, 10.261, 3.017], [5.427, 4.455, 9.843], [11.701, 4.24, 8.578], [1.396, 10.496, 10.22], [9.429, 13.017, 8.99], [3.297, 4.765, 13.064], [10.314, 12.676, 5.356], [0.441, 10.31, 13.719], [4.686, 13.038, 2.77], [14.238, 3.047, 11.33], [1.089, 6.841, 11.731], [9.034, 9.563, 13.422], [4.484, 8.267, 2.397], [4.206, 9.681, 5.57], [13.998, 7.033, 1.051], [2.135, 3.72, 6.611], [11.551, 0.823, 13.631], [1.534, 14.377, 9.301], [7.092, 11.232, 11.519], [11.939, 0.798, 3.413], [7.458, 11.164, 1.51], [8.817, 6.332, 14.425], [12.05, 0.581, 10.003], [3.778, 1.548, 0.793], [3.673, 1.671, 11.678], [13.857, 2.966, 0.924], [1.407, 7.263, 4.828], [3.941, 9.048, 13.136], [11.768, 11.823, 11.895], [2.564, 4.593, 2.77]], "Si": [[9.606, 3.315, 8.3], [2.881, 8.786, 3.911], [5.142, 13.258, 7.44], [12.156, 2.849, 6.806], [5.034, 14.248, 4.663], [6.758, 13.354, 1.691], [2.537, 14.179, 11.376]]}}, "run_times": ["melt and quench on a learned NEP in LAMMPS, and an anneal on PET-MAD-S 1.6, 6 runs (98 to 102 atoms): 1,086 to 1,148 s each on 4 vCPUs (AMD EPYC).", "r²SCAN+rVV10 relaxation in VASP, 6 runs (98 to 102 atoms): 274 to 1,405 s each on 16 vCPUs (AMD EPYC, Intel Xeon).", "r²SCAN response to a field in VASP, 4 runs (98 to 102 atoms): 2,066 to 3,154 s each on 16 vCPUs (AMD EPYC).", "r²SCAN+rVV10 force constants in VASP, 4 runs (98 to 102 atoms): 521 to 722 s each on 16 vCPUs (AMD EPYC).", "r²SCAN+rVV10 elastic constants in VASP, 6 runs (98 to 102 atoms): 720 to 1,209 s each on 16 vCPUs (AMD EPYC, Intel Xeon).", "HSE06 levels in VASP, 4 runs (98 to 102 atoms): 195 to 225 s each on 16 vCPUs (AMD EPYC).", "r²SCAN optical spectrum in VASP, 4 runs (98 to 102 atoms): 500 to 661 s each on 16 vCPUs (AMD EPYC)."]}